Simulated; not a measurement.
{"material": "amorphous C₈₃Si₁₀N₇ at 3.096 g/cm³", "nominal_atomic_percent": {"C": 83.0, "N": 7.0, "Si": 10.0}, "how_its_cells_were_made": "Learned potentials (NEPs) cooled 6 melts of about 100 atoms (starting temperature 4800 to 5400 K) at 12 to 720 K/ps, at the stated density. Of several coolings of each, the amorphous one of lowest energy was annealed by the learned potential PET-MAD. The amorphous ones were 6 from NEP89. VASP, in r²SCAN+rVV10 without spin, then relaxed each glass's atoms at 0 K. Springs hindered gas molecules from forming while it was hot. The density is an input. So fast a quench leaves far more dangling bonds than a real film has, and the composition may really crystallise or unmix.", "cell": "Number 1 of 6. One cell's values scatter about the glass's.", "atoms_in_the_cell": {"C": 81, "N": 6, "Si": 10}, "structure": {"method": "A learned potential's quench, last relaxed in r²SCAN+rVV10 by our DFT code.", "cubic_cell_side_angstrom": 8.953, "positions_angstrom": {"C": [[6.25, 8.07, 3.12], [1.77, 8.89, 6.63], [0.16, 0.43, 3.27], [7.1, 6.99, 2.6], [4.04, 1.55, 5.7], [5.71, 4.72, 2.35], [3.83, 8.67, 3.94], [4.88, 2.11, 8.03], [2.31, 8.51, 3.75], [6.51, 8.18, 4.57], [4.61, 0.83, 4.56], [7.67, 7.67, 5.27], [1.11, 0.31, 4.31], [0.73, 6.26, 6.64], [7.78, 3.64, 1.85], [3.24, 3.76, 3.58], [7.82, 1.06, 3.24], [2.81, 0.24, 1.33], [8.73, 1.33, 6.3], [0.62, 6.24, 5.21], [7.27, 2.35, 8.1], [5.13, 1.81, 6.64], [4.67, 6.78, 6.3], [7.04, 2.93, 6.64], [2.71, 8.74, 8.83], [6.38, 3.38, 2.29], [4.28, 6.69, 2.49], [7.36, 1.99, 4.25], [8.21, 1.07, 7.76], [1.45, 5.38, 2.95], [6.77, 0.36, 2.34], [1.62, 0.08, 8.04], [8.69, 7.1, 4.49], [5.49, 1.14, 2.15], [6.26, 0.79, 6.37], [5.63, 2.42, 1.34], [2.25, 1.67, 1.15], [6.4, 8.68, 8.87], [1.4, 3.08, 7.49], [3.97, 8.32, 8.3], [0.31, 6.03, 0.7], [1.18, 3.74, 4.64], [3.96, 2.69, 2.96], [8.79, 7.08, 7.44], [7.27, 8.81, 0.99], [8.72, 8.51, 0.77], [1.96, 8.22, 2.26], [3.13, 7.68, 4.82], [7.8, 7.79, 6.73], [5.01, 8.55, 0.24], [5.65, 3.27, 6.21], [5.96, 2.23, 8.84], [3.83, 6.35, 5.13], [5.76, 0.11, 5.2], [8.02, 4.91, 2.47], [1.07, 5.2, 4.37], [0.41, 8.35, 2.22], [8.6, 7.11, 2.9], [6.82, 5.65, 2.54], [5.01, 1.8, 3.46], [6.21, 2.77, 3.77], [2.66, 3.55, 5.0], [2.01, 3.99, 2.67], [0.88, 0.51, 5.7], [3.97, 7.78, 6.98], [0.86, 3.27, 8.82], [3.22, 2.61, 0.72], [4.96, 4.48, 6.89], [7.06, 8.92, 7.46], [0.18, 5.84, 2.23], [3.56, 2.44, 8.32], [5.74, 5.82, 6.55], [3.02, 2.41, 5.86], [4.68, 8.05, 2.81], [2.66, 2.61, 7.26], [0.38, 0.67, 8.76], [4.48, 0.07, 1.61], [8.91, 7.17, 8.95], [4.22, 2.81, 1.6], [7.4, 1.71, 5.72], [0.89, 1.9, 0.68]], "N": [[5.78, 3.76, 4.79], [2.91, 8.23, 6.17], [3.03, 5.6, 0.61], [1.13, 3.1, 3.35], [7.92, 4.08, 6.39], [1.76, 5.52, 7.2]], "Si": [[3.17, 4.94, 6.22], [4.5, 5.24, 3.68], [7.02, 5.07, 5.22], [7.97, 3.88, 8.92], [6.11, 5.25, 8.26], [0.33, 3.12, 6.08], [0.02, 2.35, 2.34], [4.72, 5.69, 1.02], [2.58, 6.51, 2.04], [1.62, 4.97, 8.89]]}}, "density": {"method": "It's an input.", "g_per_cm3": 3.1}, "pressure": {"method": "The static pressure at that density, in r²SCAN+rVV10 by our DFT code.", "known_error": "It was within 1.5 GPa of VASP's in 19 films. It depends on the quench, and isn't a prediction of a deposited film's stress.", "gpa": 9.0}, "thermal_conductivity": {"method": "Calculated by the harmonic theory of Allen and Feldman, in r²SCAN+rVV10 without spin, by our plane-wave PAW DFT code. That relaxed the cell's atoms again at its volume, to 0.003 eV/Å, and found its force constants by perturbation theory, at 500 eV and the k-point (¼, ¼, ¼). They were interpolated to 4×4×4 wavevectors. The long-ranged forces of the Born charges are left out in this cell, where the filled and empty levels at that k-point, which may be a defect's, lie within 0.5 eV, and the levels there are smeared by 0.05 eV. A mode's diffusivity sums its couplings to the others by the heat flux, and we gave that sum's delta function a Gaussian's standard deviation of 2.8 meV, which is four spacings of the lower half of the modes. The modes have Bose–Einstein statistics, and the structure is frozen at every temperature. Anharmonicity, the long free paths of sound waves, any electrons' heat and a film's interfaces are left out.", "known_error": "It failed its check, and can read far too low. For 17 films of silicon nitride, silicon and carbon at room temperature, it gave a median 0.7 of the measured value, and 0.4 to 1.0 for eight in ten. It told them apart no better than one constant does. Hydrogenated silicon came out at a third of the measured value, and a bulk diamond-like carbon at under a tenth. Three carbon films read 0.8 to 1.5 at room temperature, and 0.4 to 0.9 at 100 K.", "cautions": ["Some of these results are doubtful; see the notes after them."], "at_300_k_w_per_m_k": 1.72, "along_x_y_and_z_at_300_k_w_per_m_k": [1.83, 1.24, 2.1], "by_temperature_w_per_m_k": {"100 K": 0.425, "150 K": 0.787, "200 K": 1.14, "250 K": 1.46, "300 K": 1.72, "400 K": 2.12, "500 K": 2.37, "600 K": 2.54}, "notes_on_the_results": {"cautions": ["In this cell, halving or doubling the Gaussian changes the value at 100 K by 26%."]}}, "run_times": ["r²SCAN+rVV10 relaxation, perturbation theory and Allen–Feldman sums in our DFT code (97 atoms): 268 s on 16 vCPUs (AMD EPYC)."]}